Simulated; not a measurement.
{"series": "recombinative desorption, as the site changes (reaction: Cl* + H* → HCl(g); crystal: Ge₀.₈₇₅Sn₀.₁₂₅; face: (001)-2×1; cover of the other sites: H; strain: that of growth on Ge)", "what_changes": "the site", "about": "These values are gathered from the members' own records, and the series may have further members that aren't given here. A pair of members is compared in the methods that have both. The methods disagree on it if two put it in opposite orders, each by more than any stated margin, and it's otherwise too close to tell if one is within that margin. Signs are counted likewise. A percentage is null where the mean size is within the margin. Agreement between methods doesn't show that they're right.", "quantities": [{"quantity": "the barrier from the lowest earlier minimum on the surface to the saddle, in eV", "methods_and_checks": ["Plane-wave PAW DFT on slabs in the DFT code, with no zero-point terms. A learned potential proposed the structures, r²SCAN+rVV10 converged them, and any other method is a single point on those. This sort of step missed our check against measurements. Against 6 measured barriers to the desorption of H₂ from Si, Ge and diamond, and of HCl and HBr from Ge, with zero-point terms added and the lowest of our mechanisms for each, r²SCAN+rVV10 was off by 0.33 eV on average (15% of their mean size), and too high in 4. On the same structures the error was 0.34 eV (15%) in HSE06-D3(BJ), 0.43 eV (19%) in rev-vdW-DF2, 0.49 eV (21%) in RPBE. Of 8 differences over 0.3 eV between those cases, r²SCAN+rVV10 had the right sign in 8, and was off by 0.63 eV (39%) on average. Most of the references rest on desorption peaks with an assumed prefactor, and are uncertain by about 15%. The largest misses, on diamond, are each for one mechanism. RPBE has no dispersion term, so can put a state that dispersion binds, as it does a large adsorbed molecule, far too high. The methods' agreement is therefore also counted without it."], "members": [{"member": "at neighbouring atoms of two dimers in one row (Ge–Cl and Ge–H)", "note": "Its own record lists a doubt. Its saddle is very loose, or another motion's.", "r²SCAN+rVV10": 2.06, "HSE06-D3(BJ)": 2.0, "rev-vdW-DF2": 1.65, "RPBE": 1.57}, {"member": "at the two atoms of one dimer (Ge–Cl and Ge–H)", "r²SCAN+rVV10": 1.75, "HSE06-D3(BJ)": 1.75, "rev-vdW-DF2": 1.44, "RPBE": 1.49}], "agreement": {"margin": 0.03, "all methods but RPBE": {"on_each_member's_sign": {"agree": 2, "disagree": 0}, "on_each_pair's_order": {"agree": 1, "disagree": 0}}, "all methods": {"on_each_member's_sign": {"agree": 2, "disagree": 0}, "on_each_pair's_order": {"agree": 1, "disagree": 0}}, "HSE06-D3(BJ) against r²SCAN+rVV10": {"on_each_member's_sign": {"agree": 2, "disagree": 0}, "on_each_pair's_order": {"agree": 1, "disagree": 0}, "mean_difference": -0.03, "mean_absolute_difference_as_percent_of_the_mean_size": 1.6, "mean_absolute_difference_in_changes_between_members_as_percent_of_their_mean_size": 19.4}, "rev-vdW-DF2 against r²SCAN+rVV10": {"on_each_member's_sign": {"agree": 2, "disagree": 0}, "on_each_pair's_order": {"agree": 1, "disagree": 0}, "mean_difference": -0.36, "mean_absolute_difference_as_percent_of_the_mean_size": 18.9, "mean_absolute_difference_in_changes_between_members_as_percent_of_their_mean_size": 32.3}, "RPBE against r²SCAN+rVV10": {"on_each_member's_sign": {"agree": 2, "disagree": 0}, "on_each_pair's_order": {"agree": 1, "disagree": 0}, "mean_difference": -0.375, "mean_absolute_difference_as_percent_of_the_mean_size": 19.7, "mean_absolute_difference_in_changes_between_members_as_percent_of_their_mean_size": 74.2}}}, {"quantity": "the largest rise on the whole way from the reactants to the products, any desorption included, in eV", "methods_and_checks": ["Plane-wave PAW DFT on slabs in the DFT code, with no zero-point terms. A learned potential proposed the structures, r²SCAN+rVV10 converged them, and any other method is a single point on those. This sort of step missed our check against measurements. Against 6 measured barriers to the desorption of H₂ from Si, Ge and diamond, and of HCl and HBr from Ge, with zero-point terms added and the lowest of our mechanisms for each, r²SCAN+rVV10 was off by 0.33 eV on average (15% of their mean size), and too high in 4. On the same structures the error was 0.34 eV (15%) in HSE06-D3(BJ), 0.43 eV (19%) in rev-vdW-DF2, 0.49 eV (21%) in RPBE. Of 8 differences over 0.3 eV between those cases, r²SCAN+rVV10 had the right sign in 8, and was off by 0.63 eV (39%) on average. Most of the references rest on desorption peaks with an assumed prefactor, and are uncertain by about 15%. The largest misses, on diamond, are each for one mechanism. RPBE has no dispersion term, so can put a state that dispersion binds, as it does a large adsorbed molecule, far too high. The methods' agreement is therefore also counted without it."], "members": [{"member": "at neighbouring atoms of two dimers in one row (Ge–Cl and Ge–H)", "note": "Its own record lists a doubt.", "r²SCAN+rVV10": 2.16, "HSE06-D3(BJ)": 2.16, "rev-vdW-DF2": 1.72, "RPBE": 1.72}, {"member": "at the two atoms of one dimer (Ge–Cl and Ge–H)", "r²SCAN+rVV10": 1.96, "HSE06-D3(BJ)": 1.94, "rev-vdW-DF2": 1.55, "RPBE": 1.49}], "agreement": {"margin": 0.03, "all methods but RPBE": {"on_each_member's_sign": {"agree": 2, "disagree": 0}, "on_each_pair's_order": {"agree": 1, "disagree": 0}}, "all methods": {"on_each_member's_sign": {"agree": 2, "disagree": 0}, "on_each_pair's_order": {"agree": 1, "disagree": 0}}, "HSE06-D3(BJ) against r²SCAN+rVV10": {"on_each_member's_sign": {"agree": 2, "disagree": 0}, "on_each_pair's_order": {"agree": 1, "disagree": 0}, "mean_difference": -0.01, "mean_absolute_difference_as_percent_of_the_mean_size": 0.5, "mean_absolute_difference_in_changes_between_members_as_percent_of_their_mean_size": 10.0}, "rev-vdW-DF2 against r²SCAN+rVV10": {"on_each_member's_sign": {"agree": 2, "disagree": 0}, "on_each_pair's_order": {"agree": 1, "disagree": 0}, "mean_difference": -0.425, "mean_absolute_difference_as_percent_of_the_mean_size": 20.6, "mean_absolute_difference_in_changes_between_members_as_percent_of_their_mean_size": 15.0}, "RPBE against r²SCAN+rVV10": {"on_each_member's_sign": {"agree": 2, "disagree": 0}, "on_each_pair's_order": {"agree": 1, "disagree": 0}, "mean_difference": -0.455, "mean_absolute_difference_as_percent_of_the_mean_size": 22.1, "mean_absolute_difference_in_changes_between_members_as_percent_of_their_mean_size": 15.0}}}, {"quantity": "the reaction energy, in eV", "methods_and_checks": ["Plane-wave PAW DFT on slabs in the DFT code, with no zero-point terms. A learned potential proposed the structures, r²SCAN+rVV10 converged them, and any other method is a single point on those. This sort of step missed our check against measurements. Against 6 measured barriers to the desorption of H₂ from Si, Ge and diamond, and of HCl and HBr from Ge, with zero-point terms added and the lowest of our mechanisms for each, r²SCAN+rVV10 was off by 0.33 eV on average (15% of their mean size), and too high in 4. On the same structures the error was 0.34 eV (15%) in HSE06-D3(BJ), 0.43 eV (19%) in rev-vdW-DF2, 0.49 eV (21%) in RPBE. Of 8 differences over 0.3 eV between those cases, r²SCAN+rVV10 had the right sign in 8, and was off by 0.63 eV (39%) on average. Most of the references rest on desorption peaks with an assumed prefactor, and are uncertain by about 15%. The largest misses, on diamond, are each for one mechanism. RPBE has no dispersion term, so can put a state that dispersion binds, as it does a large adsorbed molecule, far too high. The methods' agreement is therefore also counted without it."], "members": [{"member": "at neighbouring atoms of two dimers in one row (Ge–Cl and Ge–H)", "note": "Its own record lists a doubt.", "r²SCAN+rVV10": 2.16, "HSE06-D3(BJ)": 2.16, "rev-vdW-DF2": 1.72, "RPBE": 1.42}, {"member": "at the two atoms of one dimer (Ge–Cl and Ge–H)", "r²SCAN+rVV10": 1.96, "HSE06-D3(BJ)": 1.94, "rev-vdW-DF2": 1.55, "RPBE": 1.26}], "agreement": {"margin": 0.03, "all methods but RPBE": {"on_each_member's_sign": {"agree": 2, "disagree": 0}, "on_each_pair's_order": {"agree": 1, "disagree": 0}}, "all methods": {"on_each_member's_sign": {"agree": 2, "disagree": 0}, "on_each_pair's_order": {"agree": 1, "disagree": 0}}, "HSE06-D3(BJ) against r²SCAN+rVV10": {"on_each_member's_sign": {"agree": 2, "disagree": 0}, "on_each_pair's_order": {"agree": 1, "disagree": 0}, "mean_difference": -0.01, "mean_absolute_difference_as_percent_of_the_mean_size": 0.5, "mean_absolute_difference_in_changes_between_members_as_percent_of_their_mean_size": 10.0}, "rev-vdW-DF2 against r²SCAN+rVV10": {"on_each_member's_sign": {"agree": 2, "disagree": 0}, "on_each_pair's_order": {"agree": 1, "disagree": 0}, "mean_difference": -0.425, "mean_absolute_difference_as_percent_of_the_mean_size": 20.6, "mean_absolute_difference_in_changes_between_members_as_percent_of_their_mean_size": 15.0}, "RPBE against r²SCAN+rVV10": {"on_each_member's_sign": {"agree": 2, "disagree": 0}, "on_each_pair's_order": {"agree": 1, "disagree": 0}, "mean_difference": -0.72, "mean_absolute_difference_as_percent_of_the_mean_size": 35.0, "mean_absolute_difference_in_changes_between_members_as_percent_of_their_mean_size": 20.0}}}]}